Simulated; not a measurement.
{"formula": "ScPd", "space_group": "Pm-3m", "property": "relaxed structure and ground state", "method": {"name": "optB88-vdW", "program": "VASP 6.6.1", "in_general": "The crystal is relaxed with density functional theory in VASP, a plane-wave PAW code, using optB88-vdW, a nonlocal van der Waals functional, with spin. DFT starts from a learned potential's guess (PET-MAD or PET-OMat) where that lies near the starting structure, and from the starting structure too where the guess goes far. A few collinear magnetic orders are tried wherever a moment survives, and the relaxation keeps the starting symmetry unless such an order lowers it. All this is at 0 K, for perfectly ordered crystals, without zero-point energy, spin–orbit coupling or a Hubbard U. VASP gives the energies, forces and stresses, and our own optimiser moves the atoms and the cell, with the stress corrected for the finite cutoff."}, "values": {"volume_Å3_per_atom": 17.94, "density_g_per_cm3": 7.01, "formation_energy_eV_per_atom": -0.95, "band_gap_eV": 0.0, "magnetic_order": "none"}, "structure": {"cell": {"a": 3.298}, "sites": [["Sc", "1a", 0, 0, 0], ["Pd", "1b", 0.5, 0.5, 0.5]], "relaxed_in": "optB88-vdW", "starting_structure": "a measured one from the Crystallography Open Database", "before_relaxation": {"space_group": "Pm-3m", "cell": {"a": 3.283}, "sites": [["Sc", "1a", 0, 0, 0], ["Pd", "1b", 0.5, 0.5, 0.5]]}}, "measured": ["Measured at an unlisted temperature: a = 3.283 Å (Transactions of the Metallurgical Society of AIME 224, 1082, 1962; COD 1523179). The relaxed volume is 1.4% larger."], "notes_on_the_results": {"notes": ["Relaxed ScPd: space group Pm-3m, 2 atoms in the primitive cell, 17.94 Å³ per atom, 7.01 g/cm³", "Neighbours: Sc has 8 Pd at 2.86 Å and 6 Sc at 3.30 Å. Pd has 8 Sc at 2.86 Å and 6 Pd at 3.30 Å.", "Formation energy: −0.950 eV per atom, from hcp Sc (space group P6_3/mmc) and fcc Pd (space group Fm-3m, ferromagnetic in optB88-vdW, unlike the real metal).", "Magnetism: no moments. No lower state came from starting with parallel spins.", "Band gap (optB88-vdW): none, so it is a metal. The density of states at the Fermi level, averaged over about 0.1 eV, is 0.69 per eV per atom."]}, "run_times": {"this_calculation": ["VASP, optB88-vdW single point, 3 runs (2 atoms, light settings): from 13 s (1,024 k-points) to 18 s (1,024 k-points, spin-polarised) on 16 vCPUs (Intel Xeon), summing to 48 s.", "The learned potential PET-OMat, finite-difference Hessian to precondition DFT's relaxation, 2 runs (2 atoms): 8 s each on 4 vCPUs (AMD EPYC).", "VASP, optB88-vdW relaxation, 2 runs (2 atoms, 3 steps): 36 s (1,372 k-points) and 50 s (3,456 k-points) on 16 vCPUs (Intel Xeon).", "VASP, optB88-vdW single point with band energies (2 atoms, 1,372 k-points, bands at 118 k-points): 32 s on 16 vCPUs (AMD EPYC).", "Together these used 45 vCPU-minutes."]}}